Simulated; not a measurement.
{"formula": "Zn2Si2AsP3", "space_group": "C2", "property": "point defect", "of": {"defect": "C on As's site"}, "method": {"name": "HSE06 supercell at one k-point, with the atoms held where r²SCAN left them after a search in PBEsol, and corrected for its size", "program": "VASP 6.6.1, with our DFT code for the band gap and the permittivities, and pydefect 0.10.1 for the correction", "known_error": "Only two deep acceptors' levels were checked, which were 0.06 and 0.13 eV deeper than measured."}, "notes": ["Charges from +1 to −1 were calculated, in a supercell of 48 atoms whose images lie 10.1 Å apart. There, at one k-point, VASP relaxed seven defect structures with PBEsol, and then, with r²SCAN, the best at each charge that the defect held. A relaxation stops, often at its first step in the second functional, once it is predicted to gain under 4 meV more in the first or 8 meV in the second, and that gain is counted. One that runs out of steps may have up to 50 meV left. The size correction (after Kumagai and Oba) uses a static permittivity of 11.5 to 11.6 by axis.", "Only the nearest neighbours are listed, so longer bonds may be left out.", "A shallow level's depth isn't the hybrid's own, since the model takes its mass and permittivity from the study in r²SCAN.", "The remaining notes are on the crystal's structure and ground state.", "The gap in r²SCAN is typically 20 to 30% too narrow, by our tests."], "caution": "Some of these results are doubtful; see the notes after them.", "values": {"host_band_gap_eV": 1.9, "stable_charges": [0, -1], "transition_levels": [{"charges": "0/-1", "above_valence_band_eV": 0.04, "below_conduction_band_eV": 1.86, "kind": "shallow acceptor"}]}, "structure": {"cell": {"a": 11.867, "b": 5.424, "c": 5.443, "beta": 116.99}, "sites": [["Zn", "4c", 0.1287, 0, 0.8704], ["Si", "4c", 0.1269, 0.5136, 0.3824], ["As", "2a", 0, 0.2698, 0], ["P", "2b", 0, 0.7427, 0.5], ["P", "4c", 0.2499, 0.7595, 0.268]], "relaxed_in": "r²SCAN", "starting_structure": "a calculated one from the Materials Project"}, "ground_state": {"method": "r²SCAN", "program": "our DFT code", "energy_above_hull_meV_per_atom": 4, "magnetic_order": "none"}, "notes_on_the_results": {"notes": ["VASP then ran HSE06 on three of the defect's structures and on the perfect cell, with the atoms held. Those are the states that were stable in r²SCAN or might become so, and the hybrid hasn't tested any other charge. The valence-band top is the perfect cell's highest level, moved by r²SCAN's step from its k-point to the true top, and the gap of 1.9 eV is HSE06's by our DFT code.", "As the Fermi level rises through the gap, the defect's charge goes from 0 to −1. (0/−1) is shallow: no deeper state of its hole was found, and a hydrogen-like model with a calculated band mass of 0.35 free-electron masses binds it by roughly 0.036 eV. No positive state was found to be stable in the gap (though +1 misses by only 0.01 eV).", "Counting from the valence-band top, the study from r²SCAN's energies, in the same gap, has (0/−1) shallow, about 0.036 eV from its own band's edge by a hydrogen-like model.", "At a charge of −1, it has 2 Si at 1.87 Å and 2 Zn at 2.10 Å, where As had 2 Si at 2.35 Å and 2 Zn at 2.44 Å.", "In HSE06 some of the charge is in a band at a charge of 0, so that state is left out.", "These further numbers aren't settled. A state at a charge of 0 isn't counted, since some of the charge is in a band. If it is counted, then by HSE06's own states, at +1, 0 and −1, (0/−1) lies 0.10 eV above the valence-band top. The energy of so spread a hole depends on the cell. At its one k-point, the perfect crystal's highest filled level lies 0.25 eV below the valence-band top, and the hole gains up to 0.14 eV by exchange with itself."]}, "run_times": {"this_property": ["Our DFT code, r²SCAN single point (8 atoms, 60 k-points): 5 s on 4 vCPUs (Intel Xeon).", "Our DFT code, HSE06 single point with band energies (8 atoms, 5×5×5 k-mesh, bands at 3 k-points): 59 s on 16 vCPUs (Intel Xeon).", "Our DFT code, r²SCAN single point with band energies (8 atoms, 128 k-points, bands at 4 k-points): 8 s on 4 vCPUs (Intel Xeon).", "Our DFT code, r²SCAN DFPT Γ-point phonons, permittivity and Born charges with their ground state (8 atoms, 128 k-points, 320-point k-mesh for the field's response in a reduced basis): 3.0 min on 16 vCPUs (Intel Xeon).", "pydefect, finite-size charge corrections, 8 runs: 2 to 3 s each on 4 vCPUs, summing to 17 s.", "Its runs, timed or not, include those on the perfect crystal, and the semilocal search for the defect's structures."]}}